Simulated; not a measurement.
{"formula": "Ba2Au4SnGe3", "space_group": "P-4m2", "property": "Mössbauer parameters", "of": {"nucleus": "119Sn"}, "method": {"name": "r²SCAN", "program": "dft", "known_error": "In our tests its isomer shifts missed 27 measured ones by 0.12 mm/s on average, and its splittings were typically a quarter off, and too large for tin(II)."}, "notes": ["The parameters are for atoms at rest. Velocities are for the γ ray of 23.87 keV. The splitting has the sign of eQVzz, for the excited level's tabulated quadrupole moment Q of −132 mb (Stone, IAEA, INDC(NDS)-0833, 2021).", "The isomer shift is against CaSnO₃ or SnO₂, from the density at the nucleus by a straight line that is fitted to the measured shifts of 27 sites. How well it ranks similar crystals hasn't been tested.", "Spin–orbit coupling is left out, which can move the gradients at and beside Au and Sn. In our tests it moved some heavy elements' by next to nothing, and Bi's in Bi₂Se₃ by over half."], "values": {"sites": {"Sn": {"isomer_shift_mm_per_s": 2.16, "quadrupole_splitting_mm_per_s": 1.11, "Vzz_1e21_V_per_m2": -13.4, "asymmetry": 0, "Vzz_axis": "along c"}}}, "structure": {"cell": {"a": 4.657, "c": 10.897}, "sites": [["Ba", "2g", 0, 0.5, 0.2409], ["Au", "1a", 0, 0, 0], ["Au", "1b", 0.5, 0.5, 0], ["Au", "2g", 0, 0.5, 0.6382], ["Sn", "1c", 0.5, 0.5, 0.5], ["Ge", "1d", 0, 0, 0.5], ["Ge", "2g", 0, 0.5, 0.8782]], "relaxed_in": "r²SCAN", "starting_structure": "a calculated one from the Alexandria database"}, "ground_state": {"method": "r²SCAN", "program": "dft", "energy_above_hull_meV_per_atom": 15, "magnetic_order": "none"}, "notes_on_the_results": {"notes": ["By Löwdin's projections, Sn's valence shell holds 1.52 s and 2.72 p electrons, of which the p orbital along the axis of Vzz holds 1.04 electrons, and the two across it 0.84 each on average. These counts move charge from anions to cations, so they compare only between sites with like neighbours, and to about 0.03 electron. In our tests an imbalance of under 0.2 electron followed the gradient poorly. In a few test crystals an s electron was worth about +3.6 mm/s of shift, and a p electron −0.4."]}, "run_times": {"this_property": ["r²SCAN single point with electric field gradients (10 atoms, 1,620 k-points): 27 s on 16 vCPUs (AMD EPYC).", "r²SCAN single point with electric field gradients (10 atoms, 768 k-points): 59 s on 4 vCPUs (AMD EPYC).", "r²SCAN single point (10 atoms, 384 k-points): 48 s on 4 vCPUs (AMD EPYC).", "Together these used 14 vCPU-minutes."]}}